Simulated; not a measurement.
{"formula": "HfCo4Ir", "space_group": "F-43m", "property": "magnetic moments under pressure", "method": {"name": "r²SCAN, from cells of slightly less and more volume with the shape and atoms relaxed, at 0 K", "program": "dft", "known_error": "In our tests of r²SCAN on three strongly magnetic metals, the net moment's fall with pressure was within 12% of the measured one in two of them, but three times too small in YFe₂, and in 29 crystals whose d ln m/d ln V was 1 or more, another meta-GGA found no magnetic order in half, and typically differed by a factor of two in the rest."}, "notes": ["The values leave out spin–orbit coupling.", "The remaining notes are on the crystal's structure and ground state.", "r²SCAN puts the magnetic metals Cr, Fe and Co too low in energy beside many of their compounds, so one that has been made can seem unstable, most of all where that element is among its competing phases.", "r²SCAN can give a metal moments that are too large, or that the real one lacks, and can choose the wrong order."], "structure": {"cell": {"a": 6.737}, "sites": [["Hf", "4a", 0, 0, 0], ["Co", "16e", 0.6252, 0.6252, 0.6252], ["Ir", "4c", 0.25, 0.25, 0.25]], "relaxed_in": "r²SCAN", "starting_structure": "a calculated one from the Alexandria database"}, "values": {"log_moment_slope_with_log_volume": 0.68, "hydrostatic_bulk_modulus_GPa": 223}, "ground_state": {"method": "r²SCAN", "program": "dft", "energy_above_hull_meV_per_atom": 65, "magnetic_order": "ferromagnetic"}, "notes_on_the_results": {"notes": ["With 2% less and more volume (steps of 0.02 in ln V), and the shape and atoms relaxed, in the same magnetic order, the pressure changes by +4.67 and −4.26 GPa, which is a bulk modulus of 223 GPa.", "The integral of the spin density's size, which is 1.53 μB per atom, changes by −1.40% when squeezed and by +1.32% when stretched, so d ln m/d ln V is 0.68. The net moment changes by −0.085 and +0.079 μB per formula unit."]}, "run_times": {"this_property": ["r²SCAN relaxation in a fixed cell, 3 runs (6 atoms, 11×11×11 k-mesh, spin-polarised): from 11 s (1 step) to 28 s (3 steps) on 16 vCPUs, summing to 55 s."]}}